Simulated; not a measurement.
{"formula": "Cs2GeOSeS", "space_group": "C2/m", "property": "relaxed structure and formation energy", "method": {"name": "r²SCAN+rVV10", "program": "dft"}, "notes": ["The hull is built from a list of measured and predicted phases of these elements, in the same method. Most of those were relaxed by a learned potential and then loosely by DFT, which in a few left the potential's cell as it was.", "A label such as Cs1 counts that element's sites, in the structure's order.", "Our list of phases has no other structure of this formula, so none was compared.", "The gap in r²SCAN+rVV10 is typically 20 to 30% too narrow, by our tests."], "structure": {"cell": {"a": 14.489, "b": 7.071, "c": 10.022, "beta": 131.46}, "sites": [["Cs", "4i", 0.0652, 0, 0.2963], ["Cs", "4i", 0.3079, 0, 0.2044], ["Ge", "4i", 0.3936, 0, 0.8321], ["O", "4g", 0, 0.3195, 0], ["Se", "4i", 0.2071, 0, 0.7611], ["S", "4i", 0.3891, 0, 0.6132]], "relaxed_in": "r²SCAN+rVV10", "before_relaxation": {"source": "a calculated one from the Open Quantum Materials Database", "space_group": "C2/m", "cell": {"a": 14.507, "b": 7.196, "c": 10.138, "beta": 129.12}, "sites": [["Cs", "4i", 0.0777, 0, 0.33], ["Cs", "4i", 0.3066, 0, 0.2023], ["Ge", "4i", 0.3981, 0, 0.8389], ["O", "4g", 0, 0.3202, 0], ["Se", "4i", 0.2134, 0, 0.7761], ["S", "4i", 0.3949, 0, 0.6216]]}}, "values": {"formation_energy_eV_per_atom": -1.41, "energy_above_hull_meV_per_atom": 16, "cohesive_energy_eV_per_atom": 3.78, "band_gap_eV": 2.96, "gap_is_direct": true, "least_direct_gap_eV": 2.96, "density_g_per_cm3": 4.02, "volume_Å3_per_atom": 32.06, "magnetic_order": "none", "dimensions_of_bonding": 3, "is_polar": false, "nearest_neighbours_Å": {"Ge–O": 1.84, "Ge–S": 2.15, "Ge–Se": 2.29, "Cs–O": 3.33, "Cs–S": 3.43}, "neighbours": {"Cs1": "2 O at 3.33 Å, 3 S (1 at 3.52 and 2 at 3.60 Å) and 2 Se at 3.59 and 3.64 Å", "Cs2": "2 S at 3.43 and 3.46 Å and 3 Se (2 at 3.57 and 1 at 3.64 Å) [CsS₂Se₃ square pyramid]", "Ge": "2 O at 1.84 Å (88° apart), 1 S at 2.15 Å and 1 Se at 2.29 Å [GeO₂SSe tetrahedron, angles 88 to 117°]", "O": "2 Ge at 1.84 Å (92° apart) and 2 Cs at 3.33 Å", "Se": "1 Ge at 2.29 Å and 5 Cs (2 at 3.57, 1 at 3.59 and 2 at 3.64 Å)", "S": "1 Ge at 2.15 Å and 5 Cs at 3.43 to 3.60 Å"}, "shortest_distances_of_other_pairs_Å": {"Ge–Ge": 2.66, "Cs–Ge": 3.94}, "lowest_mixture_of_other_formulas": [{"formula": "Cs4GeSe4", "space_group": "P-43n", "share_of_atoms": 0.375, "formation_energy_eV_per_atom": -1.231, "structure_is_by_analogy": true}, {"formula": "Cs2Ge4O9", "space_group": "P6_3/m", "share_of_atoms": 0.278, "formation_energy_eV_per_atom": -1.959, "structure_is_by_analogy": true}, {"formula": "Cs2GeS3", "space_group": "C2/m", "share_of_atoms": 0.222, "formation_energy_eV_per_atom": -1.163, "structure_is_by_analogy": true}, {"formula": "Cs4GeS4", "space_group": "P-43n", "share_of_atoms": 0.125, "formation_energy_eV_per_atom": -1.289, "structure_is_by_analogy": true}], "energy_above_that_mixture_meV_per_atom": 16}, "notes_on_the_results": {"notes": ["DFT reaches this structure both by itself and after a learned potential has taken the relaxation's first steps. No distortion of lower symmetry was looked for, except any that an order of spins or orbitals brings, so the crystal may be unstable against one.", "Through its 2 O, 1 Se and 1 S, Ge shares an edge with 1 Ge. That count leaves out Cs.", "The formation energy is relative to bcc Cs, diamond Ge, O₂ molecules, trigonal Se and orthorhombic S₈.", "No moments survive from a start with parallel spins.", "The band gap is direct, at Γ."], "on_the_method": {"known_error": "On compounds with a large volume per atom in our tests, it missed measured formation enthalpies by 0.06 eV per atom and volumes by 1.7% on average. Its competing phases and elements may have used any of our builds. Put on one zero, their energies agreed within 0.13 meV per atom in nine of ten, but about one magnetic run in fifty ended in another state."}}, "run_times": {"relaxation_and_ground_state": ["The learned potential PET-MAD, first guess at the structure, which DFT may not use (12 atoms): 13 s on 4 vCPUs (AMD EPYC).", "r²SCAN+rVV10 single point, 2 runs (12 atoms, 24 k-points, spin-polarised): 16 s each on 4 vCPUs.", "r²SCAN+rVV10 single point (12 atoms, 108 k-points): 9 s on 16 vCPUs (AMD EPYC).", "r²SCAN+rVV10 relaxation, 2 runs (12 atoms, 6 steps): 7 s (18 k-points) and 8 s (24 k-points) on 16 vCPUs (AMD EPYC).", "r²SCAN+rVV10 single point with band energies (12 atoms, 36 k-points, bands at 61 k-points): 12 s on 16 vCPUs (AMD EPYC).", "r²SCAN+rVV10 single point with band energies (12 atoms, 36 k-points, bands at 5 k-points): 14 s on 4 vCPUs (AMD EPYC).", "Together these used 14 vCPU-minutes."]}}